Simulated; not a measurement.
{"formula": "Mn4GaSiC2", "space_group": "P-6m2", "property": "orbital make-up of the electronic states", "method": {"name": "r²SCAN, with Löwdin's projections of the states", "program": "our DFT code", "known_error": "In our tests on 61 crystals, our DFT code and VASP agreed within 0.05 eV on a centre and 1 point on a share nine times in ten, but another choice of orbitals often changes a share by 10 to 60% of itself, and typically moves a centre by 0.1 eV, or by 0.3 for an early metal's d and 0.7 for a metal's p."}, "notes": ["Our DFT code projects the states on free atoms' orbitals, made orthogonal by Löwdin's method, and our own script averages over energy, so counts and shares are approximate.", "A shell's centre is the mean energy of the middle 80% of its filled states, over all its element's atoms, and its marks are the means around their 10% and 90% points. Its count includes its share of the bonds, so a formally empty shell has one too.", "Energies are from the Fermi level, and states are counted down to −12 eV, or −17 for Ga 4s, Ga 4p, Si 3p and C 2p. A shell may have gaps between its marks, so its centre is a mean and needn't be a level. Weight in a distant band can pull a mark far out, and the centre too.", "Densities of states are of both spins, and are converged to about 5%, except beside narrow peaks and in dips. Those at the Fermi level are averaged over about 0.1 eV, so beside a steep edge they take in its tail.", "The rest of the states lies in shells that aren't named, such as most elements' outer s, or in no orbital, as between the atoms. Most metals' empty p shells aren't projected on, so their neighbours' counts and shares take in part of that weight.", "The remaining notes are on the crystal's structure and ground state.", "r²SCAN can give a metal moments that are too large, or that the real one lacks, and can choose the wrong order."], "caution": "The crystal's structure or ground state is in some doubt; see the notes after the results.", "values": {"filled_shells": {"Mn 3d": {"electrons_per_atom": 5.7, "centre_eV": -3.01, "lower_mark_eV": -5.8, "upper_mark_eV": -1.0}, "Ga 4s": {"electrons_per_atom": 1.1, "centre_eV": -7.0, "lower_mark_eV": -10.4, "upper_mark_eV": -3.1}, "Ga 4p": {"electrons_per_atom": 2.4, "centre_eV": -4.11, "lower_mark_eV": null, "upper_mark_eV": -1.1}, "Si 3p": {"electrons_per_atom": 2.9, "centre_eV": -4.77, "lower_mark_eV": null, "upper_mark_eV": -1.6}, "C 2p": {"electrons_per_atom": 3.4, "centre_eV": -5.49, "lower_mark_eV": -7.3, "upper_mark_eV": -3.3}}, "states_at_the_fermi_level_per_eV_per_atom": 0.44, "mean_states_per_eV_per_atom_in_ranges_from_the_fermi_level": {"−1.5 to 0 eV": 0.45, "−0.3 to 0 eV": 0.28, "0 to 0.3 eV": 0.63, "0 to 1.5 eV": 0.53}, "shares_at_the_fermi_level_percent": {"Mn 3d": 79, "C 2p": 7, "Si 3p": 6, "Ga 4p": 3, "Ga 4s": 1, "the rest": 4}, "states_at_the_fermi_level_per_eV_per_atom_of_its_element": {"Mn 3d": 0.7, "Ga 4s": 0.02, "Ga 4p": 0.12, "Si 3p": 0.2, "C 2p": 0.12}}, "structure": {"cell": {"a": 2.853, "c": 12.311}, "sites": [["Mn", "2g", 0, 0, 0.3455], ["Mn", "2h", "1/3", "2/3", 0.1679], ["Ga", "1a", 0, 0, 0], ["Si", "1d", "1/3", "2/3", 0.5], ["C", "2i", "2/3", "1/3", 0.2541]], "relaxed_in": "r²SCAN", "starting_structure": "a calculated one from the Open Quantum Materials Database"}, "ground_state": {"method": "r²SCAN", "program": "our DFT code", "energy_above_hull_meV_per_atom": 82, "magnetic_order": "antiferromagnetic"}, "notes_on_the_results": {"notes": ["Part of Ga 4p lies far down, among the s bands, which pull its lower mark down to −8.9 eV, so that isn't given as a value.", "Part of Si 3p lies far down, among the s bands, which pull its lower mark down to −9.6 eV, so that isn't given as a value.", "Within 1.5 eV of the Fermi level the density of states, per eV and atom and averaged over about 0.1 eV, is highest (1.00) at the lower end of that range. Within 1.5 eV of the Fermi level it is lowest (0.24) at −0.25 eV.", "The remaining notes are on the crystal's structure and ground state.", "Against the structure on which the magnetic orders were first compared, the lowest one's relaxation strains the crystal by up to 1.8%."]}, "run_times": {"this_property": ["Our DFT code, r²SCAN single point with density of states (8 atoms, 588 k-points, 4,056-point k-mesh for the density of states, spin-polarised): 50 s on 16 vCPUs (AMD EPYC)."]}}